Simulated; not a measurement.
{"subject": "4H-SiC with As on 6.25% of the Si sites (3.0×10²¹ cm⁻³)", "series": ["Dopants on 6.25% of the Si sites of 4H-SiC (3.0×10²¹ cm⁻³)", "As on Si in 4H-SiC"], "host": {"name": "4H-SiC", "space_group": "P6_3mc", "conventional_vectors_ang": {"a": [1.539, -2.665, 0.0], "b": [-3.078, 0.0, 0.0], "c": [0.0, 0.0, -10.077]}, "about": "Its lattice was relaxed beforehand in our DFT code, with r²SCAN.", "conduction_edge_at": "M", "valence_edge_at": "Γ"}, "cell": {"about": "One neutral dopant in a periodic cell with the undoped lattice, so the dopants form an ordered array, all of them substitutional, with no pairs, clusters or compensating defects. It doesn't show whether so much can be dissolved, or how much of it would be active in a real sample. In particular, one neutral dopant can't form a negative DX centre by taking another's electron.", "formula": "Si15C16As", "nearest_dopants_apart_ang": 6.2, "vectors_ang": [[6.156, 0.0, 0.0], [-3.078, 5.331, 0.0], [0.0, 0.0, 10.077]]}, "structure": {"method": "r²SCAN in VASP 6.6.1 (our patched build), on a k-mesh of 4×4×4, shifted off Γ, with our own optimiser. PBEsol first relaxed 12 starts with no symmetry in a cell of 72 atoms: the dopant on each of the 2 distinct sites, and on the best one or two, with its neighbours moved out or in, with a bond broken in either of two ways, and shaken. r²SCAN then relaxed the lowest few there, each with the symmetry that it nearly had, and the best once more with no symmetry and a bond stretched. The lowest, and up to three others that might be lower at this concentration, were then relaxed in this cell. A form with less symmetry is taken only if it's lower by about 0.03 eV. In r²SCAN, a dopant whose valence differs from the replaced atom's began with a moment, and unless one is given lost it, or was lower without it. A hybrid's own relaxation, which wasn't run, might trap a carrier that this leaves free. On a k-mesh of 6×6×6, shifted off Γ, the best form's forces were large, so it was relaxed again there. The other forms' energies are from before that, on the first mesh.", "site": "Si 2a, beside 4 C (quasi-cubic)", "point_group": "3m", "keeps_the_site's_symmetry": true, "dopant's_move_ang": 0.01, "bonds_ang": ["C 1.932", "C 1.937", "C 1.937", "C 1.937"], "the_replaced_atom's_bonds_ang": ["C 1.883", "C 1.883", "C 1.883", "C 1.889"], "atoms_near_the_dopant_ang": ["As 0.000 0.000 0.000", "C 0.000 0.000 1.932", "C 0.000 -1.825 -0.650", "C -1.581 0.913 -0.650", "C 1.581 0.913 -0.650"], "other_forms": [{"energy_over_it_eV": 0.1, "site": "Si 2b, beside 4 C (hexagonal)", "point_group": "3m", "keeps_the_site's_symmetry": true, "dopant's_move_ang": 0.01, "bonds_ang": ["C 1.934", "C 1.934", "C 1.934", "C 1.940"]}], "notes": ["Another site or form lies close, and the other methods might prefer it."]}, "lattice_strain": {"method": "r²SCAN in VASP 6.6.1 (our patched build): the doped cell's stress, less the undoped cell's and corrected for the plane waves' cutoff and the forces left on its atoms, over the host's stiffness. This is the strain that would free the cell, to first order, averaged over the dopant's orientations. It includes the free carriers' own effect. The bands below are at the undoped lattice, and the gap's further change is the undoped host's under this strain, in r²SCAN.", "known_error": "Against measured lattices, for 17 dopants in Si, Ge, diamond, GaAs, GaSb and two oxides, the median error in the strain over the dopants' density was 0.25 Å³, or 9%, with every sign right, which passed our check. In those oxides, Nb's in SrTiO₃ was 1% too large, and Sn's in In₂O₃ 37% too small. It has no layered host.", "mean_linear_strain_percent": 0.323, "by_axis_percent": {"across c": 0.356, "along c": 0.256}, "linear_strain_over_the_dopants'_density_ang3": 1.07, "gap's_further_change_eV": 0.002}, "bands": {"method": "Each method is a self-consistent run in VASP 6.6.1 (our patched build) on the structure above, with a Gaussian smearing of 0.08 eV and no spin–orbit coupling. Our own script unfolds its orbitals by projecting them on the host's Bloch states. A doped cell's band edge is where most of the weight of the host's edge state has gone, so the dopant's own states may lie in the gap beyond it. Where the dopant splits degenerate states, an edge or valley is the mean of those that fold onto one k-point of the cell. Changes are from the same cell with no dopant, and an edge's own shift is against the mean potential at the cores of the host's atoms beyond the dopant's neighbours. A share on an atom is that of the weight within all the atoms' spheres. Carriers count as free where over half of their orbital (or 35%, if that gives a whole number of them) lies on the host's few states nearest the edge, or nearly all on its nearest dozen, and the edge itself holds some. Two filled orbitals that share one such state evenly count as one. The plane waves reach 430 eV, with the PAW files As_GW, C_GW and Si_GW. The undoped host's Fermi surface for that many carriers comes from fine k-meshes of its primitive cell, in the same method, at 0 K, and gives the rigid bands' values. The unfolded band's shift and slope at 4 pairs of k-points then give the values with the dopant, and those with the same carriers in a uniform background in its place. Those points lie away from the array's Bragg planes, on HSE06's surface for the nearest of 0.5, 1, 2 or 3 carriers in the cell. An ordered array also slows an orbital just by mixing in the host's states that it folds nearby, as a random alloy wouldn't. So the slope is divided by that which the same mixture of up to 14 of the nearest would have in the rigid bands. The Fermi level and the edges keep the array's repulsion between those states, except among nearly level ones, whose mean is taken. The optical mass is ne²/ε₀ωp², with ωp unscreened, so a measured plasma edge lies lower by about √ε∞. It has no enhancement by phonons. None of these functionals has the carriers' dynamical screening, which narrows a real doped crystal's gap, and only the hybrid has part of their exchange. The array folds host states near the conduction edge onto each other, and the dopant's self-consistent potential mixes them. The scattering potential is the root-mean-square matrix element between those that first become nearly level, about 0.00 eV from the edge and 1.18 Å⁻¹ apart, times the cell's volume. Where a second band is nearly level at the same wavevector, the mean includes the element with it too, which may be zero by symmetry. In the Born approximation the rate of scattering between them goes as its square. It isn't a mobility, and says nothing of scattering between other states. It's left out where the dopant mixes them strongly with further levels.", "known_error": "The masses missed our check against measured plasma energies: for 10 pairs of host and dopant, HSE06's median error was 32%, and the meta-GGAs' 19 to 34%. In HSE06, Mo in In₂O₃ got no mass, and counts as a miss. P in Ge was within 1%, Sn in In₂O₃ about 10% too light, C in GaAs 45% too heavy, and Nb in SrTiO₃ 65% too light. Two labs' masses for Al in ZnO themselves differ by a factor of 1.8. The rise of the absorption edge, or of the Fermi level over the valence edge, missed our check: for 10 donors in oxides and GaN, HSE06's was always above the measured one, by a median of 0.24 eV, or 82%, and the meta-GGAs' by 0.23 to 0.29 eV. It had the right order in 39 of the 41 pairs of one lab's samples that differ by over 0.05 eV. The gap's narrowing by carriers missed our check: for Si in β-Ga₂O₃ and Zn in GaAs, HSE06 gave only about 12% of that inferred from measurements, and the meta-GGAs about 5%. In our tests on F in ZnO and Al in Si, a cutoff of 620 eV with finer grids moved the meta-GGAs' change of gap, Fermi level and mass by at most 1%. For Al in 54 atoms of Si, a finer k-mesh moved HSE06's by 3%, 1% and under 1%. The array's shape matters. For 147 dopants in two shapes of cell, scaled to one concentration, r²SCAN's change of gap differed by a median of 0.012 eV (28% of it), and for one in ten by over 0.04 eV, or more than its own size. Between two shapes of cell, for 120 donors and acceptors in r²SCAN, the dopant's effect on the Fermi level differed by a median of 0.006 eV (2% of its depth), and for one in ten by over 0.04 eV (9%). Its effect on the mass differed by under 4% of the mass for nine in ten.", "HSE06, a screened hybrid": {"k_mesh": "3×3×3, through Γ", "spin": "It was run without spin.", "outcome": "Each dopant gives 1 free electron to the host's conduction band, or 3.0×10²¹ cm⁻³.", "undoped_gap_eV": 3.137, "gap_change_eV": -0.117, "conduction_edge": {"shift_eV": -0.204, "weight_kept_percent": 99, "on_the_dopant_percent": 8.7, "split_between": [{"shift_eV": -0.219, "weight_percent": 80}, {"shift_eV": 0.007, "weight_percent": 15}]}, "valence_edge": {"shift_eV": -0.086, "weight_kept_percent": 96, "on_the_dopant_percent": 0.8}, "free_electrons": {"undoped_in_a_uniform_background": {"gap_change_eV": -0.092, "optical_mass_in_electron_masses": 0.481, "unscreened_plasma_energy_eV": 2.94}, "undoped_with_rigid_bands": {"optical_mass_in_electron_masses": 0.496, "optical_mass_by_axis": {"across c": 0.376, "along c": 1.36}, "unscreened_plasma_energy_eV": 2.9, "states_at_the_fermi_level_per_eV_cm3": 1.1e+22}}, "band_at_the_fermi_surface": {"slope_over_the_undoped_band's": 1.01, "at_each_pair_of_k_points": [1.01, 1.0, 1.04, 0.98], "with_only_the_seven_nearest_put_down_to_the_array": 1.0, "with_the_array's_own_slowing": 1.04, "weight_kept_percent": 86, "on_the_dopant_percent": 17.0, "mostly_in_its_shell": "s", "on_the_replaced_atom_when_undoped_percent": 4.6}, "scattering_potential_for_electrons_eV_ang3": 18.0, "notes": ["The dopant's effect on the Fermi level's depth is uncertain. Against the uniform background it's -0.14 eV by the sampled k-points, but +0.04 eV by the two cells' own k-meshes, of a depth of 0.42 eV."]}, "r²SCAN, a meta-GGA": {"k_mesh": "6×6×6, shifted off Γ", "spin": "It was run without spin.", "outcome": "Each dopant gives 1 free electron to the host's conduction band, or 3.0×10²¹ cm⁻³.", "undoped_gap_eV": 2.605, "gap_change_eV": -0.059, "conduction_edge": {"shift_eV": -0.147, "weight_kept_percent": 98, "on_the_dopant_percent": 9.1, "split_between": [{"shift_eV": -0.151, "weight_percent": 83}, {"shift_eV": 0.072, "weight_percent": 11}]}, "valence_edge": {"shift_eV": -0.088, "weight_kept_percent": 97, "on_the_dopant_percent": 0.8}, "free_electrons": {"undoped_in_a_uniform_background": {"gap_change_eV": -0.027, "optical_mass_in_electron_masses": 0.507, "unscreened_plasma_energy_eV": 2.87}, "undoped_with_rigid_bands": {"optical_mass_in_electron_masses": 0.508, "optical_mass_by_axis": {"across c": 0.387, "along c": 1.36}, "unscreened_plasma_energy_eV": 2.86, "states_at_the_fermi_level_per_eV_cm3": 1.1e+22}, "rigid_bands'_change_with_spin_orbit_coupling": {"fermi_level's_depth_eV": 0.0, "optical_mass_percent": 0}}, "band_at_the_fermi_surface": {"slope_over_the_undoped_band's": 0.98, "at_each_pair_of_k_points": [0.97, 0.97, 1.01, 0.96], "with_only_the_seven_nearest_put_down_to_the_array": 0.97, "with_the_array's_own_slowing": 1.01, "weight_kept_percent": 85, "on_the_dopant_percent": 18.0, "mostly_in_its_shell": "s", "on_the_replaced_atom_when_undoped_percent": 4.5}, "scattering_potential_for_electrons_eV_ang3": 18.0, "notes": ["The dopant's effect on the Fermi level's depth is uncertain. Against the uniform background it's -0.14 eV by the sampled k-points, but -0.05 eV by the two cells' own k-meshes, of a depth of 0.40 eV."]}, "TASK, a meta-GGA made for band gaps": {"k_mesh": "6×6×6, shifted off Γ", "spin": "It was run without spin.", "outcome": "Each dopant gives 1 free electron to the host's conduction band, or 3.0×10²¹ cm⁻³.", "undoped_gap_eV": 2.955, "gap_change_eV": -0.102, "conduction_edge": {"shift_eV": -0.191, "weight_kept_percent": 98, "on_the_dopant_percent": 9.7, "split_between": [{"shift_eV": -0.19, "weight_percent": 86}, {"shift_eV": 0.11, "weight_percent": 8}]}, "valence_edge": {"shift_eV": -0.089, "weight_kept_percent": 97, "on_the_dopant_percent": 0.8}, "free_electrons": {"undoped_in_a_uniform_background": {"gap_change_eV": -0.077, "optical_mass_in_electron_masses": 0.488, "unscreened_plasma_energy_eV": 2.92}, "undoped_with_rigid_bands": {"optical_mass_in_electron_masses": 0.489, "optical_mass_by_axis": {"across c": 0.375, "along c": 1.25}, "unscreened_plasma_energy_eV": 2.92, "states_at_the_fermi_level_per_eV_cm3": 1.1e+22}}, "band_at_the_fermi_surface": {"slope_over_the_undoped_band's": 0.99, "at_each_pair_of_k_points": [0.95, 1.05, 0.97], "with_only_the_seven_nearest_put_down_to_the_array": 0.97, "with_the_array's_own_slowing": 0.99, "weight_kept_percent": 82, "on_the_dopant_percent": 19.0, "mostly_in_its_shell": "s", "on_the_replaced_atom_when_undoped_percent": 4.1}, "scattering_potential_for_electrons_eV_ang3": 20.0, "notes": ["At some of the sampled k-points the unfolded band isn't well defined, and the values rest on the others.", "The dopant's effect on the Fermi level's depth is uncertain. Against the uniform background it's -0.18 eV by the sampled k-points, but -0.07 eV by the two cells' own k-meshes, of a depth of 0.43 eV."]}, "LAK, a meta-GGA made for gaps and bonding": {"k_mesh": "6×6×6, shifted off Γ", "spin": "It was run without spin.", "outcome": "Each dopant gives 1 free electron to the host's conduction band, or 3.0×10²¹ cm⁻³.", "undoped_gap_eV": 3.008, "gap_change_eV": -0.101, "conduction_edge": {"shift_eV": -0.187, "weight_kept_percent": 98, "on_the_dopant_percent": 9.5, "split_between": [{"shift_eV": -0.2, "weight_percent": 81}, {"shift_eV": 0.045, "weight_percent": 13}]}, "valence_edge": {"shift_eV": -0.086, "weight_kept_percent": 97, "on_the_dopant_percent": 0.8}, "free_electrons": {"undoped_in_a_uniform_background": {"gap_change_eV": -0.08, "optical_mass_in_electron_masses": 0.516, "unscreened_plasma_energy_eV": 2.84}, "undoped_with_rigid_bands": {"optical_mass_in_electron_masses": 0.521, "optical_mass_by_axis": {"across c": 0.397, "along c": 1.38}, "unscreened_plasma_energy_eV": 2.83, "states_at_the_fermi_level_per_eV_cm3": 1.1e+22}}, "band_at_the_fermi_surface": {"slope_over_the_undoped_band's": 0.98, "at_each_pair_of_k_points": [0.97, 0.96, 1.01, 0.97], "with_only_the_seven_nearest_put_down_to_the_array": 0.97, "with_the_array's_own_slowing": 1.01, "weight_kept_percent": 85, "on_the_dopant_percent": 18.0, "mostly_in_its_shell": "s", "on_the_replaced_atom_when_undoped_percent": 4.6}, "scattering_potential_for_electrons_eV_ang3": 18.0, "notes": ["The dopant's effect on the Fermi level's depth is uncertain. Against the uniform background it's -0.15 eV by the sampled k-points, but -0.05 eV by the two cells' own k-meshes, of a depth of 0.39 eV."]}}, "run_times": ["PBEsol relaxation of a doped cell in VASP, 12 runs (72 atoms): 105 to 437 s each on 8 vCPUs (AMD EPYC, Intel Xeon).", "r²SCAN relaxation of a doped cell in VASP, 3 runs (72 atoms): 418 to 2,039 s each on 32 vCPUs (AMD EPYC).", "r²SCAN relaxation of a doped cell in VASP, 2 runs (32 atoms): 404 to 406 s each on 8 vCPUs (AMD EPYC).", "r²SCAN bands of the doped cell in VASP, 2 runs (32 atoms): 248 to 255 s each on 16 vCPUs (AMD EPYC, Intel Xeon).", "r²SCAN stress of the doped cell in VASP, 2 runs (32 atoms): 393 to 457 s each on 8 vCPUs (AMD EPYC, Intel Xeon).", "r²SCAN stress of the undoped cell in VASP (32 atoms): 356 s on 8 vCPUs (AMD EPYC).", "r²SCAN relaxation of a doped cell in VASP (32 atoms): 348 s on 16 vCPUs (AMD EPYC).", "r²SCAN bands of the undoped cell in VASP (32 atoms): 197 s on 16 vCPUs (AMD EPYC).", "r²SCAN bands of the undoped cell with carriers in a uniform background in VASP (32 atoms): 223 s on 16 vCPUs (Intel Xeon).", "TASK bands of the doped cell in VASP (32 atoms): 322 s on 16 vCPUs (AMD EPYC).", "TASK bands of the undoped cell in VASP (32 atoms): 255 s on 16 vCPUs (AMD EPYC).", "TASK bands of the undoped cell with carriers in a uniform background in VASP (32 atoms): 181 s on 16 vCPUs (AMD EPYC).", "LAK bands of the doped cell in VASP (32 atoms): 289 s on 16 vCPUs (AMD EPYC).", "LAK bands of the undoped cell in VASP (32 atoms): 255 s on 16 vCPUs (AMD EPYC).", "LAK bands of the undoped cell with carriers in a uniform background in VASP (32 atoms): 226 s on 16 vCPUs (AMD EPYC).", "HSE06 bands of the doped cell in VASP (32 atoms): 674 s on 32 vCPUs (Intel Xeon).", "HSE06 bands of the undoped cell in VASP (32 atoms): 1,070 s on 32 vCPUs (Intel Xeon).", "HSE06 bands of the undoped cell with carriers in a uniform background in VASP (32 atoms): 772 s on 32 vCPUs (AMD EPYC)."]}